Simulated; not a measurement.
{"fragment": "CH2CCH", "formula": "C3H3", "face": "Pt(111)", "about": "Part of a network of reactions for the thermal atomic layer deposition of Pt on itself. The slab was cut from the crystal at rev-vdW-DF2's lattice (a = 3.954 Å), and is 6.8 Å thick, with its lowest 50% of atoms held. In rev-vdW-DF2's tests of this slab with Cl, CO and an adatom, a finer k-mesh than the energies' moved an energy of adsorption by up to 0.02 eV (1.5%), a wider cell (where the site was the same) by 0.03 eV (1.7%), and more held layers by 0.04 eV (2.7%), where the percentages are of those energies' mean size.", "method": "Plane-wave PAW DFT. rev-vdW-DF2 made the structures and vibrations, from starts that learned potentials proposed, and r²SCAN+rVV10, optB88-vdW and RPBE are single points on those structures. optB88-vdW is close kin to rev-vdW-DF2, so their agreement shows little, and RPBE has no dispersion, so it binds large fragments too weakly. A star marks what is adsorbed. Each fragment is alone in its cell on a clean face, where a film that grows is crowded and rough. Energies are electronic, with no zero-point energy unless they say so. The slab is Pt76, with its lowest 38 atoms held, in a cell of 1.29 nm² by 25 Å, with a dipole correction. Its k-mesh is 2×2 shifted for structures and 3×3 shifted for energies, which are extrapolated from a Gaussian smearing of 0.2 eV. Each energy had a search for lower electronic states. rev-vdW-DF2's also tested for a magnet, and the other methods have spin only where it found one. Free molecules and solids were relaxed in rev-vdW-DF2 too, in cells and meshes of their own, and each method has one cutoff for them and the slab. Atoms count as bonded within 1.22 times the sum of their covalent radii plus 0.1 Å, and hollows of different stacking aren't told apart. Wavenumbers are with the slab held still, so by the reduced mass the stretch of a bond to one of its atoms is too low, by up to about half where that atom is much the lighter.", "search": "The learned potential PET-MAD relaxed 112 starts, which were made by docking it at random sites. It then tried 64 changes to the lowest. Another learned potential relaxed 144 more starts. DFT relaxed 3 of the proposed structures.", "known_errors": ["Against 9 binding energies of H, O and small molecules on Ru, Rh and Ir, derived from measurements, the mean absolute error was 0.33 eV (29% of the mean size) in rev-vdW-DF2, 0.49 (43%) in r²SCAN+rVV10, 0.33 (29%) in optB88-vdW and 0.29 (25%) in RPBE. In rev-vdW-DF2, all of them were too strong. RPBE's error is mostly that of NH₃ and two alkanes, which it binds too weakly or not at all. In rev-vdW-DF2, 7 differences between them of over 0.2 eV (0.61 on average) were 25% off, and 100% had the right sign. So rev-vdW-DF2 missed our pass mark (0.2 eV and 25%, with differences under 50% off and 85% right in sign). Trends between faces are barely tested. No measured case had a halogen, a precursor or a large ligand, or was on Mo or a compound.", "A random 75 early fragments were searched again, about three times as hard and from another seed. In rev-vdW-DF2 that found a state over 0.1 eV lower (3% of a mean formation energy) in 6 of them, by at most 0.8 eV. The larger ones among them had had about 50 to 65 starts on PET-MAD, where later ones have 112."], "formation_energy_eV": {"reaction": "3 CH4(g) → CH2CCH* + 4.5 H2(g)", "rev-vdW-DF2": 2.76, "r²SCAN+rVV10": 2.88, "optB88-vdW": 2.87, "RPBE": 3.96, "range": "1.20 eV, 38% of their mean size (0.12 eV without RPBE)", "signs": "agree"}, "in_rev-vdW-DF2": {"bonded": "C to 2 Pt (×2); C to 1 Pt", "bonds_to_the_slab_Å": {"C1–Pt(s)": [2.05, 2.11], "C3–Pt(s)": [2.0, 2.28], "C4–Pt(s)": [2.13]}, "own_bonds_Å": {"C1–H2": 1.1, "C1–C3": 1.42, "C3–C4": 1.46, "C4–H5": 1.1, "C4–H6": 1.1}, "bader_charge_e": -0.07, "bader_charges_e": {"C1": -0.13, "H2": 0.1, "C3": -0.14, "C4": -0.03, "H5": 0.06, "H6": 0.07}, "work_function_eV": {"clean": 5.95, "with_it": 5.38}, "d_band_centre_of_the_bonded_atoms_when_clean_eV": -2.18, "largest_move_of_a_slab_atom_Å": 0.2, "wavenumbers_cm-1": "196 254 330 365 467 480 602 712 772 919 974 1009 1066 1300 1393 2971 3034 3048", "poses_and_their_eV_above_it_on_the_structures_mesh": [["C to 2 Pt (×2); C to 1 Pt", 0.0], ["C to 2 Pt (×2); C to 1 Pt", 0.32], ["C to 2 Pt; C to 1 Pt", 0.4]], "structure_Å": "C1 0.00 0.00 1.62; H2 -0.35 0.52 2.52; C3 0.17 -1.40 1.51; C4 -0.46 -2.59 2.08; H5 -1.37 -2.42 2.67; H6 0.23 -3.30 2.55; Pt(s) -1.32 -0.49 0.04; Pt(s) 1.04 1.05 0.20; Pt(s) 1.47 -1.73 0.03; Pt(s) -0.92 -3.40 0.18"}, "run_times": ["a search for a fragment's poses with the learned potential PET-MAD (82 atoms): 221 s on 16 vCPUs (AMD EPYC).", "relaxations with a learned potential, and not DFT (82 atoms): 13 s on one shared H100.", "rev-vdW-DF2 relaxation of a slab, 4 runs (76 to 82 atoms): 85 to 273 s each on 16 vCPUs (AMD EPYC, Intel Xeon).", "rev-vdW-DF2 single point on a slab, with a search for lower electronic states, 3 runs (76 to 82 atoms): 26 to 637 s each on 16 vCPUs (AMD EPYC).", "r²SCAN+rVV10 single point on a slab, with a search for lower electronic states, 2 runs (76 to 82 atoms): 201 to 491 s each on 16 vCPUs (AMD EPYC, Intel Xeon).", "optB88-vdW single point on a slab, with a search for lower electronic states, 2 runs (76 to 82 atoms): 106 to 193 s each on 16 vCPUs (AMD EPYC, Intel Xeon).", "RPBE single point on a slab, with a search for lower electronic states, 2 runs (76 to 82 atoms): 76 to 88 s each on 16 vCPUs (AMD EPYC, Intel Xeon).", "rev-vdW-DF2 force constants of an adsorbate by finite differences in the DFT code (82 atoms): 1,614 s on 16 vCPUs (AMD EPYC)."]}